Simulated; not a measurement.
{"formula": "Ag2PbCl4", "space_group": "C2/m", "property": "relaxed structure and formation energy", "method": {"name": "r²SCAN+rVV10", "program": "dft"}, "notes": ["A learned potential took the relaxation's first steps, and DFT finished it. No distortion of lower symmetry was looked for, except any that an order of spins or orbitals brings, so the crystal may be unstable against one.", "The values with spin–orbit coupling rest on a further run, with no atom moved. All the others leave it out. In our tests on four compounds of Pb, formation energies lay 0.12 eV per atom below measured enthalpies on average without the coupling, and 0.03 below with it.", "The hull is built from a list of measured and predicted phases of these elements, in the same method. Most of those were relaxed by a learned potential and then loosely by DFT, which in a few left the potential's cell as it was.", "In our tests the cohesive energies of 22 transition metals missed by 0.4 eV per atom on average, and a compound carries its elements' errors in proportion.", "Without spin–orbit coupling, which lowers free atoms of Tl, Pb, Bi and Po, the cohesive energy is too high.", "A label such as Cl1 counts that element's sites, in the structure's order.", "The formation energy is relative to fcc Ag, fcc Pb and Cl₂ molecules.", "Our list of phases has no other structure of this formula, so none was compared.", "r²SCAN+rVV10 puts Cu's and Ag's filled d levels too high, so such a compound's gap is typically 1 to 2 eV too narrow, and can close.", "With spin–orbit coupling a gap in r²SCAN+rVV10 is usually too narrow, so it needn't be nearer the real one than the gap without."], "structure": {"cell": {"a": 11.533, "b": 4.354, "c": 7.612, "beta": 102.88}, "sites": [["Ag", "4i", 0.3726, 0, 0.442], ["Pb", "2a", 0, 0, 0], ["Cl", "4i", 0.123, 0, 0.3772], ["Cl", "4i", 0.3675, 0, 0.1101]], "relaxed_in": "r²SCAN+rVV10", "before_relaxation": {"source": "a calculated one from the Alexandria database", "space_group": "C2/m", "cell": {"a": 12.605, "b": 4.427, "c": 7.501, "beta": 103.8}, "sites": [["Ag", "4i", 0.3728, 0, 0.446], ["Pb", "2a", 0, 0, 0], ["Cl", "4i", 0.1298, 0, 0.3799], ["Cl", "4i", 0.3778, 0, 0.1103]]}}, "values": {"formation_energy_eV_per_atom": -0.95, "energy_above_hull_meV_per_atom": 62, "cohesive_energy_eV_per_atom": 3.05, "band_gap_eV": 3.03, "gap_is_direct": false, "least_direct_gap_eV": 3.18, "density_g_per_cm3": 5.03, "volume_Å3_per_atom": 26.61, "magnetic_order": "none", "formation_energy_with_spin_orbit_eV_per_atom": -0.903, "band_gap_with_spin_orbit_eV": 2.77, "least_direct_gap_with_spin_orbit_eV": 2.94, "dimensions_of_bonding": 3, "is_polar": false, "nearest_neighbours_Å": {"Ag–Cl": 2.51, "Pb–Cl": 2.89}, "neighbours": {"Ag": "4 Cl (1 at 2.51, 2 at 2.57 and 1 at 2.81 Å) and 1 Ag at 2.87 Å [AgCl₄, with angles of 90, 92, 116 and 122°]", "Pb": "6 Cl (4 at 2.89 and 2 at 2.90 Å) [PbCl₆ octahedron, angles 82 to 98°]", "Cl1": "3 Ag (2 at 2.57 and 1 at 2.81 Å) and 1 Pb at 2.90 Å", "Cl2": "1 Ag at 2.51 Å and 2 Pb at 2.89 Å"}, "lowest_mixture_of_other_formulas": [{"formula": "AgCl", "space_group": "Fm-3m", "share_of_atoms": 0.571, "formation_energy_eV_per_atom": -0.673, "structure_is_from": "the Materials Project"}, {"formula": "PbCl2", "space_group": "Pnma", "share_of_atoms": 0.429, "formation_energy_eV_per_atom": -1.464, "structure_is_from": "the Materials Project"}], "energy_above_that_mixture_meV_per_atom": 62}, "notes_on_the_results": {"notes": ["Through its 4 Cl, Ag shares edges with 2 Ag, and corners with 2 Ag (Ag–Cl–Ag 116°) and 5 Pb. Through its 6 Cl, Pb shares edges with 2 Pb, and corners with 10 Ag.", "No moments survive from a start with parallel spins.", "The band gap is indirect, from the zone-boundary point k = (0, 0, 0.5) to a point near k = (0.31, 0, 0.05). The least direct gap lies at the zone-boundary point k = (0, 0, 0.5). Here k is in the reciprocal axes of the conventional cell."], "on_the_method": {"known_error": "On compounds with a large volume per atom in our tests, it missed measured formation enthalpies by 0.06 eV per atom and volumes by 1.7% on average. Its competing phases and elements may have used any of our builds. Put on one zero, their energies agreed within 0.13 meV per atom in nine of ten, but about one magnetic run in fifty ended in another state."}}, "run_times": {"relaxation_and_ground_state": ["The learned potential PET-MAD, first guess at the structure, which DFT may not use (7 atoms): 13 s on 4 vCPUs (Intel Xeon).", "r²SCAN+rVV10 single point, 3 runs (7 atoms): from 7 s (36 k-points) to 18 s (225 k-points) on 4 vCPUs (Intel Xeon), summing to 37 s.", "r²SCAN+rVV10 relaxation (7 atoms, 50 k-points, 7 steps): 21 s on 4 vCPUs (Intel Xeon).", "r²SCAN+rVV10 single point with band energies, 3 runs (7 atoms, 60 k-points): from 8 s (bands at 15 k-points) to 17 s (bands at 88 k-points) on 4 vCPUs (Intel Xeon), summing to 34 s.", "r²SCAN+rVV10+SOC single point with band energies, 2 runs (7 atoms, 36 k-points): 6 s (with a search for the band edges over many further k-points) and 8 s (bands at 11 k-points) on 16 vCPUs.", "Together these used 11 vCPU-minutes."]}}